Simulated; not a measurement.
{"formula": "Zr0.625Sn0.375O2", "space_group": "Pbcn", "property": "random alloy", "of": {"alloy": "Zr1-xSnxO2", "x": 0.375}, "method": {"name": "r²SCAN on a special quasirandom cell of 120 atoms, at 0 K and without the entropy of mixing; the gap is HSE06's without spin–orbit coupling, self-consistent on one k-point, plus what a dense mesh adds in the end members, and with degenerate band edges averaged", "program": "The DFT code, and icet 4.0 for the arrangement"}, "notes": ["The distances are means over each shared site's 6 nearest atoms.", "The formation energy is relative to ω-Zr (lower in r²SCAN than its usual form), grey Sn and O₂ molecules.", "Our list of phases has no other structure of this formula, so none was compared.", "Coordinates of k are in the reciprocal axes of the conventional cell."], "caution": "Some of these results are doubtful; see the notes after them.", "structure": {"cell": {"a": 4.92, "b": 5.716, "c": 5.226}, "sites": [[{"Zr": 0.625, "Sn": 0.375}, "4c", 0, 0.1818, 0.25], ["O", "8d", 0.2265, 0.1033, 0.5746]], "relaxed_in": "r²SCAN", "starting_structure": "one between the relaxed ZrO2 and SnO2, both begun in the structure of ZrO2, which is a measured one from the Crystallography Open Database"}, "values": {"band_gap_eV": 5.05, "band_gap_with_spin_orbit_eV": 5.05, "gap_type": null, "bowing_at_this_x_eV": null, "end_members_gaps_in_this_structure_eV": {"ZrO2": 5.21}, "mixing_energy_meV_per_atom": 36.9, "interaction_parameter_eV_per_shared_site": 0.473, "formation_energy_eV_per_atom": -2.996, "density_g_per_cm3": 6.04, "volume_Å3_per_atom": 12.25, "volume_above_vegards_law_percent": 3.2, "mean_nearest_neighbour_distances_Å": {"Zr–O": 2.11, "Sn–O": 2.08}}, "ground_state": {"method": "r²SCAN", "program": "dft", "energy_above_hull_meV_per_atom": 43}, "notes_on_the_results": {"notes": ["The conduction bottom has only 48% of its weight at Γ, unlike an end member's, so the gap counts as neither direct nor indirect. It may be narrower in a larger cell.", "The bowing has no value, since the end members' structures differ too much. Taken as they stand, the gaps would give −0.52 eV.", "That figure is of the gap from near k = (0, 0.39, 0) to Γ, which is 6.00 eV in ZrO2 and 3.14 in SnO2.", "In the form that it relaxes to, SnO2 has a gap of 3.13 eV.", "SnO2 relaxes far from this structure, into space group Pbcn, and the mixing energy and Vegard's law are taken from that form.", "Among measured and predicted phases the hull is of ZrO2 (P2_1/c) and SnO2 (P4_2/mnm), and lies 6 meV per atom below those end members.", "The structure is the supercell's average, in ZrO2's symmetry, and the atoms lie up to 0.11 Å from its sites. A learned potential took the relaxation's first steps, and DFT finished it."], "on_the_method": {"known_error": "In our tests on crystals other than halides to which it gave 4 to 6 eV, HSE06 missed 14 measured band gaps by 0.4 eV on average, nearly always too narrow, and 28 edges of absorption by as much, either way."}}, "run_times": {"this_property": ["r²SCAN single point, 7 runs (12 atoms): from 6 s (256 k-points) to 39 s (90 k-points, spin-polarised) on 4 vCPUs, summing to 2.1 min.", "r²SCAN relaxation, 4 runs (12 atoms): from 5 s (48 k-points, 2 steps) to 80 s (72 k-points, 13 steps) on 4 vCPUs, summing to 2.9 min.", "r²SCAN relaxation (120 atoms, 2×2×2 k-mesh, 3 steps): 3.0 min on 16 vCPUs (AMD EPYC).", "r²SCAN single point with band energies, 2 runs: 5 s (12 atoms, 72 k-points, bands at 148 k-points) and 2.7 min (120 atoms, 1 k-point, bands at 4 k-points) on 16 vCPUs (Intel Xeon).", "r²SCAN single point with band energies, 6 runs (12 atoms): from 6 s (72 k-points, bands at 31 k-points) to 10 s (72 k-points, bands at 11 k-points) on 4 vCPUs, summing to 42 s.", "The learned potential PET-MAD, first guess at the structure, which DFT may not use (12 atoms): 16 s on 4 vCPUs (AMD EPYC).", "The learned potential PET-MAD, relaxations of the shaken end members, with the choice of their supercell (120 atoms): 68 s on 4 vCPUs (AMD EPYC).", "HSE06 single point with band energies, 4 runs (12 atoms, bands at 5 k-points): from 29 s (40 k-points) to 67 s (64 k-points) on 16 vCPUs (AMD EPYC), summing to 3.7 min.", "icet and the learned potential PET-MAD, search for a special quasirandom structure, and its relaxation to start DFT from (120 atoms): 2.5 min on 4 vCPUs (AMD EPYC).", "r²SCAN relaxation, unconverged (120 atoms, 2×2×2 k-mesh, 16 steps): 40 min on 16 vCPUs (AMD EPYC).", "r²SCAN+SOC single point with band energies, 2 runs (12 atoms, 10 k-points, bands at 5 k-points): 42 to 46 s each on 4 vCPUs (AMD EPYC).", "HSE06 single point with unfolded bands (120 atoms, 1 k-point, bands at 4 k-points): 39 min on 16 vCPUs (Intel Xeon).", "Together these used 24 vCPU-hours.", "Its runs, timed or not, include those on its pure end members."]}}